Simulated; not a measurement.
{"formula": "CoAl5", "space_group": "I4/mcm", "property": "orbital make-up of the electronic states", "method": {"name": "r²SCAN, with Löwdin's projections of the states", "program": "our DFT code", "known_error": "In our tests on 61 crystals, our DFT code and VASP agreed within 0.05 eV on a centre and 1 point on a share nine times in ten, but another choice of orbitals often changes a share by 10 to 60% of itself, and typically moves a centre by 0.1 eV, or by 0.3 for an early metal's d and 0.7 for a metal's p."}, "notes": ["Our DFT code projects the states on free atoms' orbitals, made orthogonal by Löwdin's method, and our own script averages over energy, so counts and shares are approximate.", "A shell's centre is the mean energy of the middle 80% of its filled states, over all its element's atoms, and its marks are the means around their 10% and 90% points. Its count includes its share of the bonds, so a formally empty shell has one too.", "Energies are from the Fermi level, and states are counted down to −12 eV, or −17 for Al 3p. A shell may have gaps between its marks, so its centre is a mean and needn't be a level. Weight in a distant band can pull a mark far out, and the centre too.", "Densities of states are of both spins, and are converged to about 5%, except beside narrow peaks and in dips. Those at the Fermi level are averaged over about 0.1 eV, so beside a steep edge they take in its tail.", "The rest of the states lies in shells that aren't named, such as most elements' outer s, or in no orbital, as between the atoms. Most metals' empty p shells aren't projected on, so their neighbours' counts and shares take in part of that weight.", "The remaining notes are on the crystal's structure and ground state.", "r²SCAN puts the magnetic metals Cr, Fe and Co too low in energy beside many of their compounds, so one that has been made can seem unstable, most of all where that element is among its competing phases."], "values": {"filled_shells": {"Co 3d": {"electrons_per_atom": 8.1, "centre_eV": -2.0, "lower_mark_eV": -3.6, "upper_mark_eV": -0.9}, "Al 3p": {"electrons_per_atom": 2.2, "centre_eV": -3.92, "lower_mark_eV": -8.3, "upper_mark_eV": -0.8}}, "states_at_the_fermi_level_per_eV_per_atom": 0.25, "mean_states_per_eV_per_atom_in_ranges_from_the_fermi_level": {"−1.5 to 0 eV": 0.53, "−0.3 to 0 eV": 0.29, "0 to 0.3 eV": 0.27, "0 to 1.5 eV": 0.28}, "shares_at_the_fermi_level_percent": {"Al 3p": 58, "Co 3d": 18, "the rest": 25}, "states_at_the_fermi_level_per_eV_per_atom_of_its_element": {"Co 3d": 0.26, "Al 3p": 0.17}}, "structure": {"cell": {"a": 6.228, "c": 9.465}, "sites": [["Co", "4a", 0, 0, 0.25], ["Al", "4c", 0, 0, 0], ["Al", "16l", 0.1566, 0.6566, 0.1458]], "relaxed_in": "r²SCAN", "starting_structure": "a calculated one, made by putting other elements into a structure from the Materials Project or the Crystallography Open Database and relaxing it with the learned potential PET-OMat"}, "ground_state": {"method": "r²SCAN", "program": "our DFT code", "energy_above_hull_meV_per_atom": 30, "magnetic_order": "none"}, "notes_on_the_results": {"notes": ["Within 1.5 eV of the Fermi level the density of states, per eV and atom and averaged over about 0.1 eV, is highest (0.85) at −0.95 eV. Within 1.5 eV of the Fermi level it is lowest (0.20) at +0.60 eV."]}, "run_times": {"this_property": ["Our DFT code, r²SCAN single point with density of states (12 atoms, 8×8×8 k-mesh, 14×14×14 k-mesh for the density of states): 13 s on 16 vCPUs (AMD EPYC)."]}}